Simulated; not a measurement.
{"formula": "KNpTaO6", "space_group": "Imma", "property": "relaxed structure and formation energy", "method": {"name": "r²SCAN", "program": "dft", "known_error": "On compounds of Pa to Cm in our tests, with or without rVV10, it missed over 50 measured formation enthalpies by 0.07 to 0.08 eV per atom and 147 volumes by 2.2% on average."}, "notes": ["A learned potential took the relaxation's first steps, and DFT finished it. No distortion of lower symmetry was looked for, except any that an order of spins or orbitals brings, so the crystal may be unstable against one.", "The values with spin–orbit coupling rest on a further run, with no atom moved and the spins started along c. All the others leave it out. With Pa to Cm we haven't tested the coupling's effect on the formation energy against measurement, and it can differ much between functionals and between programs.", "The hull is built from a list of measured and predicted phases of these elements, in the same method. Most of those were relaxed by a learned potential and then loosely by DFT, which in a few left the potential's cell as it was.", "In our tests the cohesive energies of 22 transition metals missed by 0.4 eV per atom on average, and a compound carries its elements' errors in proportion.", "In our tests the cohesive energies of Th to Cm missed by up to 1 eV per atom.", "A label such as O1 counts that element's sites, in the structure's order.", "The formation energy is relative to bcc K, α-Np, bcc Ta and O₂ molecules.", "Our list of phases has no other structure of this formula, so none was compared.", "A partly filled 5f shell has several states in r²SCAN, and a calculation can end in one that is up to 0.1 eV per atom above the lowest, with another gap and another ranking of the magnetic orders.", "The moments on neptunium are the spins alone, without the orbital moment, which opposes the spin and is usually as large or larger. The real moments on neptunium, and their order, may be quite different, or they may vanish.", "Neptunium has no stable isotope, so this crystal is radioactive.", "Its gap is called direct or indirect in the zone of the magnetic cell, which is twice as large as the crystal's primitive cell and folds its bands. r²SCAN puts the filled 5f levels of neptunium too high and the empty ones too low, so the real gap may be much wider than r²SCAN's, as it was by 1.5 to 2 eV in our tests of three dioxides.", "With spin–orbit coupling a gap in r²SCAN is usually too narrow, so it needn't be nearer the real one than the gap without.", "r²SCAN can choose the wrong magnetic order, or give one to a crystal that really has none."], "caution": "Some of these results are doubtful; see the notes after them.", "values": {"formation_energy_eV_per_atom": -2.916, "energy_above_hull_meV_per_atom": 61, "cohesive_energy_eV_per_atom": 6.27, "band_gap_eV": 1.92, "gap_is_direct": true, "least_direct_gap_eV": 1.92, "density_g_per_cm3": 5.99, "volume_Å3_per_atom": 17.04, "magnetic_order": "antiferromagnetic", "kind_of_order_is_decided_in_this_method": true, "net_moment_μB_per_formula_unit": 0.0, "formation_energy_with_spin_orbit_eV_per_atom": -2.948, "band_gap_with_spin_orbit_eV": 1.59, "dimensions_of_bonding": 3, "is_polar": false, "nearest_neighbours_Å": {"Ta–O": 1.95, "Np–O": 2.04, "K–O": 2.88}, "neighbours": {"K": "9 O (1 at 2.88, 4 at 3.37 and 4 at 3.41 Å) [3 more O at 3.70 to 3.73 Å]", "Np": "6 O (4 at 2.04 and 2 at 2.09 Å) [NpO₆ octahedron]", "Ta": "6 O (2 at 1.95 and 4 at 1.99 Å) [TaO₆ octahedron]", "O1": "2 Ta at 1.95 Å (143° apart) and 1 K at 2.88 Å", "O2": "2 Np at 2.09 Å (137° apart)", "O3": "1 Ta at 1.99 Å, 1 Np at 2.04 Å and 2 K at 3.37 and 3.41 Å"}, "shortest_distances_of_other_pairs_Å": {"Ta–Ta": 3.7, "Np–Ta": 3.78, "Np–Np": 3.89, "K–Ta": 3.95}, "lowest_mixture_of_other_formulas": [{"formula": "K2Np2O7", "space_group": "Imma", "share_of_atoms": 0.535, "formation_energy_eV_per_atom": -2.895, "structure_is_from": "Alexandria"}, {"formula": "KTa5O13", "space_group": "Pbcm", "share_of_atoms": 0.264, "formation_energy_eV_per_atom": -3.068, "structure_is_from": "the Materials Project"}, {"formula": "NpTa3O10", "space_group": "Fddd", "share_of_atoms": 0.194, "formation_energy_eV_per_atom": -3.186, "structure_is_by_analogy": true}, {"formula": "O2", "space_group": "C2/m", "share_of_atoms": 0.007, "formation_energy_eV_per_atom": -0.028, "structure_is_from": "the Materials Project"}], "energy_above_that_mixture_meV_per_atom": 61}, "structure": {"cell": {"a": 7.403, "b": 7.774, "c": 10.662}, "sites": [["K", "4e", 0, 0.25, 0.5778], ["Np", "4a", 0, 0, 0], ["Ta", "4c", 0.25, 0.25, 0.25], ["O", "4e", 0, 0.25, 0.3075], ["O", "4e", 0, 0.25, 0.9273], ["O", "16j", 0.1975, 0.0679, 0.1239]], "relaxed_in": "r²SCAN", "before_relaxation": {"source": "a calculated one from the Alexandria database", "space_group": "Imma", "cell": {"a": 7.471, "b": 7.828, "c": 10.753}, "sites": [["K", "4e", 0, 0.25, 0.5898], ["Np", "4a", 0, 0, 0], ["Ta", "4c", 0.25, 0.25, 0.25], ["O", "4e", 0, 0.25, 0.308], ["O", "4e", 0, 0.25, 0.9274], ["O", "16j", 0.1961, 0.067, 0.1247]]}}, "notes_on_the_results": {"notes": ["Through its 6 O, Np shares corners with 2 Np (Np–O–Np 137°) and 4 Ta. Through its 6 O, Ta shares corners with 4 Np and 2 Ta (Ta–O–Ta 143°). That count leaves out K.", "Its band edges weren't searched for again with spin–orbit coupling, so its gap with that may be too wide."]}, "run_times": {"relaxation_and_ground_state": ["The learned potential PET-OMat, first guess at the structure, which DFT may not use (18 atoms): 9 s on 4 vCPUs (AMD EPYC).", "r²SCAN single point, 7 runs: from 10 s (18 atoms, 3×3×3 k-mesh, light settings) to 67 s (36 atoms, 16 k-points, spin-polarised, light settings) on 4 vCPUs (Intel Xeon), summing to 5.4 min.", "r²SCAN single point, 15 runs (spin-polarised): from 11 s (18 atoms, 3×3×3 k-mesh, light settings) to 59 s (36 atoms, 16 k-points, light settings) on 16 vCPUs, summing to 8.6 min.", "r²SCAN relaxation (18 atoms, 3×3×3 k-mesh, spin-polarised, 7 steps): 78 s on 16 vCPUs (AMD EPYC).", "r²SCAN single point with band energies, 3 runs (36 atoms, spin-polarised): from 29 s (18 k-points, bands at 12 k-points) to 80 s (64 k-points, bands at 42 k-points) on 16 vCPUs (Intel Xeon), summing to 2.5 min.", "r²SCAN+SOC single point with band energies (36 atoms, 18 k-points, bands at 12 k-points): 5.5 min on 16 vCPUs (Intel Xeon).", "Together these used 5.1 vCPU-hours."]}}